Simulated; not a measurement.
{"material": "amorphous Si₇₁H₂₀O₉ at 2.176 g/cm³", "family": "covalent amorphous films", "design": {"base": "Si", "second": "O", "second_percent": 9, "third": "H", "third_percent": 20, "fourth": null, "fourth_percent": 0, "packing": 96}, "nominal_atomic_percent": {"H": 20.0, "O": 9.0, "Si": 71.0}, "method": "One cell of this glass, which learned potentials quenched from the melt and DFT then relaxed. One cell's values scatter about the glass's. Springs hindered gas molecules from forming while it was hot, and O from bonding to C or H. The density is an input. So fast a quench leaves far more dangling bonds than a real film has, and the composition may really crystallise or unmix. VASP then calculated the cells in r²SCAN+rVV10 at one k-point, without spin. A cell counts as relaxed if no force is over 0.15 eV/Å. A learned potential proposes how the ions follow a strain or a field, and directions in which it slides are pinned. That can leave one cell's modulus a fifth too high. The moduli are Voigt's averages, an upper bound. Neighbours are counted within 0.4 Å of the sum of their covalent radii but not across four-membered rings, and their means are over the atoms other than hydrogen. The mean bond length averages each kind of bond's median, and leaves out bonds to hydrogen. The formation energy is from the elements' crystals and molecules, whose runs had their own cutoff and k-meshes, with no correction. The electrons' responses are plain r²SCAN's. The spectrum is of independent electrons on a finer mesh, with the empty bands raised by HSE06's shift. The index is at 633 nm, from ε∞ in a finite field, with that spectrum's dispersion. A defect's absorption can pull a cell's index below √ε∞.", "check_against_measurements": {"summary": "Against measurements on deposited films, at their measured densities, this method's mean error, and its root-mean-square error in a change, were: Young's modulus 15% high and 31% (9 cases, and 4 with no value); index 31% high and 76% (10 cases, and 7 with no value); dielectric constant κ 4% low and 23% (13 cases, and 1 with no value). Over amorphous materials of all sorts, they were 1% high and 2% for 50 bond lengths, and 1% high and 13% for 53 coordination numbers. The index did no better than predicting no change. No formation energy or thermal conductivity was compared.", "properties": {"Young's modulus": {"bar": "missed, with an error in a change of 31%, against a bar of 22% and 143% for predicting no change", "least_change_taken_as_resolved": "37%"}, "dielectric constant κ": {"bar": "missed, with an error in a change of 23%, against a bar of 15% and 40% for predicting no change", "least_change_taken_as_resolved": "27%"}, "mean bond length": {"bar": "missed, with an error in a change of 2.7% among films, against a bar of 2% and 22% for predicting no change", "least_change_taken_as_resolved": "4%"}, "mean coordination number": {"bar": "missed, with an error in a change of 13% (15% among films), against a bar of 10% and 69% for predicting no change", "least_change_taken_as_resolved": "17%"}}, "failed": {"refractive index": "an error in a change of 76%, against a bar of 3.5% and 18% for predicting no change"}}, "atoms_in_the_cell": {"H": 24, "O": 10, "Si": 83}, "density_g_per_cm3": 2.176, "youngs_modulus_gpa": 86.0, "mean_coordination": 3.774, "mean_bond_length_angstrom": 2.263, "formation_energy_ev_per_atom": -0.124, "pressure_gpa": 1.174, "static_dielectric_constant": 12.618, "refractive_index": 3.595, "bulk_modulus_gpa": 54.947, "shear_modulus_gpa": 34.701, "electronic_dielectric_constant": 10.74, "hse06_gap_between_levels_at_gamma_ev": 0.986, "failures": [], "structure_from_the_learned_potential": {"cubic_cell_side_angstrom": 12.428, "positions_angstrom": {"H": [[9.812, 10.1, 8.405], [5.345, 9.431, 4.38], [2.25, 5.252, 6.754], [3.265, 8.02, 6.959], [4.036, 12.28, 1.469], [5.416, 7.973, 8.804], [0.829, 1.675, 6.779], [3.984, 5.121, 7.455], [1.289, 7.753, 3.5], [6.863, 5.336, 1.808], [4.14, 11.552, 10.003], [4.065, 4.532, 0.117], [0.885, 6.795, 0.099], [7.918, 6.524, 7.586], [1.744, 6.992, 5.465], [3.358, 6.296, 9.011], [5.018, 10.601, 2.76], [3.787, 5.934, 4.739], [7.313, 0.832, 5.764], [5.407, 8.566, 6.595], [0.947, 11.06, 5.939], [2.641, 3.073, 6.008], [3.569, 2.938, 2.2], [8.253, 10.809, 2.747]], "O": [[5.173, 10.471, 0.245], [3.472, 10.876, 5.818], [3.183, 0.813, 6.99], [0.509, 4.531, 11.938], [2.876, 8.469, 1.064], [5.293, 2.221, 5.319], [4.331, 6.551, 2.384], [5.399, 1.57, 2.755], [5.027, 4.155, 3.481], [5.264, 11.781, 7.555]], "Si": [[2.135, 1.682, 6.064], [11.547, 10.717, 10.664], [0.016, 9.734, 0.159], [7.471, 9.579, 10.257], [11.686, 4.417, 5.885], [6.048, 0.628, 8.361], [0.965, 12.127, 10.272], [7.966, 10.204, 5.95], [9.317, 6.919, 8.375], [12.277, 10.432, 8.455], [8.374, 10.501, 8.271], [5.32, 4.544, 7.704], [2.999, 9.096, 10.268], [8.095, 3.421, 6.171], [6.668, 2.614, 12.41], [10.742, 0.443, 2.162], [2.198, 10.761, 8.857], [9.66, 12.163, 10.858], [1.717, 1.268, 0.295], [8.099, 2.851, 3.857], [0.242, 8.168, 8.02], [6.0, 4.234, 9.876], [11.86, 1.745, 0.576], [5.998, 2.495, 6.818], [12.372, 7.234, 3.154], [10.958, 6.493, 5.021], [7.635, 2.552, 10.228], [8.633, 7.549, 10.543], [4.78, 0.42, 10.401], [5.773, 2.743, 3.836], [1.575, 1.032, 3.907], [8.242, 12.329, 5.059], [6.226, 8.783, 5.378], [11.919, 10.857, 2.133], [2.361, 9.697, 0.02], [2.977, 6.666, 10.402], [1.599, 11.259, 3.136], [11.686, 1.194, 4.118], [1.91, 8.155, 6.36], [2.134, 2.633, 2.25], [10.016, 7.074, 0.066], [1.243, 5.037, 10.576], [8.978, 6.439, 3.687], [6.966, 5.944, 11.117], [10.314, 4.903, 8.935], [10.801, 1.74, 11.019], [9.292, 8.094, 2.057], [4.619, 3.492, 11.624], [5.891, 11.943, 12.314], [9.527, 4.332, 2.861], [7.448, 4.704, 0.586], [12.187, 7.513, 0.751], [4.357, 7.766, 1.285], [10.233, 9.922, 5.471], [10.728, 8.032, 6.764], [7.882, 9.856, 1.665], [4.97, 6.996, 11.593], [3.048, 1.981, 10.822], [1.582, 3.131, 9.236], [0.866, 4.611, 2.741], [4.845, 5.759, 3.718], [8.423, 0.405, 8.893], [10.132, 3.357, 7.213], [9.8, 4.791, 0.485], [5.293, 8.74, 10.091], [9.587, 3.686, 10.79], [2.019, 10.259, 5.256], [8.016, 11.027, 12.027], [12.29, 1.472, 9.269], [3.662, 11.699, 7.213], [2.693, 11.73, 1.14], [10.945, 9.18, 3.336], [11.539, 3.497, 3.806], [12.403, 6.005, 8.934], [10.469, 1.126, 7.766], [8.467, 0.718, 2.872], [5.563, 9.716, 1.696], [1.086, 4.602, 7.389], [6.838, 6.671, 4.624], [6.478, 0.974, 1.622], [12.124, 4.052, 0.857], [10.507, 12.355, 5.756], [7.091, 5.483, 6.567]]}}, "structure_relaxed_by_dft": {"cubic_cell_side_angstrom": 12.428, "positions_angstrom": {"H": [[9.773, 9.753, 8.301], [5.192, 9.314, 4.38], [2.264, 5.312, 6.798], [3.232, 7.959, 6.938], [4.053, 12.288, 1.44], [5.43, 7.854, 8.879], [0.828, 1.716, 6.725], [4.005, 5.123, 7.42], [1.324, 7.763, 3.44], [6.986, 5.475, 1.891], [4.138, 11.531, 10.047], [3.831, 4.542, 0.111], [0.922, 6.825, 0.06], [7.878, 6.551, 7.609], [1.671, 6.964, 5.417], [3.474, 6.281, 9.064], [5.088, 10.684, 2.819], [3.846, 5.972, 4.844], [7.362, 0.878, 5.77], [5.402, 8.528, 6.63], [0.887, 11.03, 5.883], [2.681, 3.075, 5.954], [3.579, 2.98, 2.153], [8.34, 10.857, 2.667]], "O": [[5.196, 10.501, 0.291], [3.435, 10.871, 5.816], [3.145, 0.808, 6.984], [0.555, 4.528, 11.966], [2.85, 8.495, 1.125], [5.306, 2.273, 5.391], [4.324, 6.606, 2.467], [5.388, 1.573, 2.826], [4.991, 4.168, 3.509], [5.252, 11.784, 7.529]], "Si": [[2.143, 1.693, 6.024], [11.511, 10.659, 10.637], [0.025, 9.745, 0.144], [7.481, 9.563, 10.21], [11.694, 4.419, 5.895], [6.129, 0.558, 8.368], [0.875, 12.081, 10.171], [7.91, 10.18, 5.872], [9.364, 6.852, 8.341], [12.231, 10.499, 8.384], [8.411, 10.365, 8.175], [5.328, 4.562, 7.77], [3.024, 9.092, 10.294], [8.134, 3.429, 6.219], [6.578, 2.723, 0.043], [10.712, 0.469, 2.12], [2.224, 10.755, 8.892], [9.653, 12.141, 10.824], [1.737, 1.247, 0.284], [8.089, 2.908, 3.885], [0.238, 8.193, 8.009], [5.96, 4.34, 9.97], [11.875, 1.706, 0.526], [6.045, 2.487, 6.892], [12.368, 7.327, 3.13], [11.015, 6.499, 4.988], [7.476, 2.567, 10.272], [8.645, 7.527, 10.53], [4.842, 0.394, 10.401], [5.76, 2.772, 3.888], [1.586, 1.036, 3.862], [8.228, 12.331, 5.05], [6.151, 8.761, 5.368], [11.907, 10.891, 2.109], [2.37, 9.694, 0.032], [3.011, 6.669, 10.428], [1.594, 11.263, 3.107], [11.69, 1.192, 4.069], [1.886, 8.122, 6.31], [2.15, 2.629, 2.2], [10.048, 7.023, 0.041], [1.264, 5.051, 10.6], [9.002, 6.474, 3.694], [6.941, 6.026, 11.198], [10.308, 4.847, 8.988], [10.775, 1.733, 10.986], [9.288, 8.081, 2.013], [4.515, 3.545, 11.66], [5.913, 11.972, 12.344], [9.548, 4.36, 2.885], [7.466, 4.778, 0.653], [12.202, 7.509, 0.714], [4.344, 7.823, 1.368], [10.193, 9.905, 5.401], [10.745, 8.031, 6.715], [7.913, 9.869, 1.634], [4.966, 7.071, 11.689], [3.076, 1.953, 10.766], [1.56, 3.145, 9.246], [0.909, 4.6, 2.767], [4.858, 5.777, 3.779], [8.497, 0.177, 8.804], [10.166, 3.317, 7.245], [9.829, 4.74, 0.497], [5.307, 8.732, 10.098], [9.484, 3.634, 10.826], [1.999, 10.253, 5.224], [8.011, 11.016, 11.982], [12.256, 1.491, 9.224], [3.652, 11.7, 7.203], [2.712, 11.717, 1.115], [10.918, 9.208, 3.275], [11.556, 3.489, 3.811], [12.393, 6.027, 8.976], [10.478, 1.042, 7.72], [8.454, 0.769, 2.89], [5.592, 9.767, 1.753], [1.082, 4.655, 7.401], [6.865, 6.674, 4.638], [6.452, 1.037, 1.643], [12.2, 3.993, 0.872], [10.518, 12.327, 5.688], [7.104, 5.492, 6.599]]}}, "run_times": ["melt and quenches on learned NEPs in LAMMPS, and an anneal on PET-MAD-S 1.6, 6 runs (114 to 120 atoms): 4,123 to 5,601 s each on 4 vCPUs (AMD EPYC).", "r²SCAN+rVV10 relaxation in VASP, 6 runs (114 to 120 atoms): 715 to 2,314 s each on 16 vCPUs (AMD EPYC).", "r²SCAN response to a field in VASP, 4 runs (114 to 120 atoms): 1,609 to 2,254 s each on 16 vCPUs (AMD EPYC).", "r²SCAN+rVV10 force constants in VASP, 4 runs (114 to 120 atoms): 877 to 1,427 s each on 16 vCPUs (AMD EPYC, Intel Xeon).", "r²SCAN+rVV10 elastic constants in VASP, 6 runs (114 to 120 atoms): 1,244 to 2,310 s each on 16 vCPUs (AMD EPYC).", "HSE06 levels in VASP, 4 runs (114 to 120 atoms): 103 to 400 s each on 16 vCPUs (AMD EPYC, Intel Xeon).", "r²SCAN optical spectrum in VASP, 4 runs (114 to 120 atoms): 658 to 1,152 s each on 16 vCPUs (AMD EPYC)."]}